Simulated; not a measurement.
{"formula": "Co5Ni5Pt2", "space_group": "C2/m", "property": "Bader charges", "method": {"name": "r²SCAN, with Bader's analysis of the density", "program": "our DFT code", "known_error": "In our tests on over 100 crystals, our DFT code's and VASP's mean charges of an element differed by 0.01 e in the median, and by about 0.3 e at most, in perchlorates, where our DFT code's match a calculation with all the electrons."}, "notes": ["Sites are numbered by element in the order of the structure's list, and are given only where an element's atoms differ by 0.05 e or more.", "A Bader charge is not an oxidation state: in a salt it's usually smaller, and in an alloy it also counts how the atoms share the space.", "Our own script averages the atoms' charges, and gives any maximum of the density on a bond between two like atoms of a non-metal or metalloid to those atoms.", "Electrons between the atoms, as in an electride, count as an atom's unless the density has a maximum there.", "The values leave out spin–orbit coupling.", "The remaining notes are on the crystal's structure and ground state.", "r²SCAN puts the magnetic metals Cr, Fe and Co too low in energy beside many of their compounds, so one that has been made can seem unstable, most of all where that element is among its competing phases.", "r²SCAN can give a metal moments that are too large, or that the real one lacks, and can choose the wrong order."], "values": {"mean_charges_e": {"Co": 0.27, "Ni": -0.01, "Pt": -0.64}, "charges_of_unlike_sites_e": {"Co1": 0.13, "Co2": 0.29, "Co3": 0.31, "Ni1": 0.14, "Ni2": -0.15, "Ni3": 0.05}, "mean_basin_volumes_Å3": {"Co": 10.4, "Ni": 10.8, "Pt": 16.3}}, "structure": {"cell": {"a": 10.664, "b": 3.651, "c": 7.974, "beta": 116.76}, "sites": [["Co", "2a", 0, 0, 0], ["Co", "4i", 0.0897, 0, 0.7642], ["Co", "4i", 0.2517, 0, 0.238], ["Ni", "2d", 0, 0.5, 0.5], ["Ni", "4i", 0.3329, 0, -0.0014], ["Ni", "4i", 0.4224, 0, 0.7633], ["Pt", "4i", 0.1601, 0, 0.5007]], "relaxed_in": "r²SCAN", "starting_structure": "a calculated one from the Alexandria database"}, "ground_state": {"method": "r²SCAN", "program": "our DFT code", "energy_above_hull_meV_per_atom": 40, "magnetic_order": "ferromagnetic"}, "run_times": {"this_property": ["Our DFT code, r²SCAN single point with Bader charges (12 atoms, 735 k-points, spin-polarised): 2.4 min on 16 vCPUs (Intel Xeon)."]}}